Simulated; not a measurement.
{"formula": "Cs2KGaF6", "space_group": "Fm-3m", "property": "band gap", "method": {"name": "HSE06, without phonons or spin–orbit coupling, but for the values that name the coupling", "program": "dft"}, "structure": {"cell": {"a": 8.977}, "sites": [["Cs", "8c", 0.25, 0.25, 0.25], ["K", "4a", 0, 0, 0], ["Ga", "4b", 0.5, 0.5, 0.5], ["F", "24e", 0.2877, 0, 0]], "relaxed_in": "r²SCAN", "starting_structure": "a calculated one from the Materials Project"}, "values": {"band_gap_eV": 8.69, "gap_type": "direct", "valence_top_at": "Γ", "conduction_bottom_at": "Γ", "least_direct_gap_eV": 8.69, "band_gap_with_spin_orbit_eV": 8.68}, "ground_state": {"method": "r²SCAN", "program": "dft", "energy_above_hull_meV_per_atom": 0, "band_gap_eV": 7.36, "magnetic_order": "none"}, "notes_on_the_results": {"notes": ["The gap with spin–orbit coupling is HSE06's, less the 0.01 eV that the coupling takes from the gap in r²SCAN on this structure."], "on_the_method": {"known_error": "In our tests on 19 halides to which it gave over 6 eV, HSE06 was 2 eV narrower than the measured gap on average."}}, "run_times": {"this_property": ["HSE06 single point with band energies (10 atoms, 3×3×3 k-mesh, bands at 3 k-points): 11 s on 16 vCPUs (AMD EPYC).", "r²SCAN+SOC single point with band energies (10 atoms, 4×4×4 k-mesh, with a search for the band edges over many further k-points): 7 s on 16 vCPUs (AMD EPYC).", "Together these used 4.8 vCPU-minutes.", "Of these, the runs added for a study of the band edges with spin–orbit coupling (methods run: r²SCAN+SOC) used 1.9 vCPU-minutes.", "A calculation may also rest on runs that weren't added for it."]}}